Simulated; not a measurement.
{"formula": "RbKCoBr4", "space_group": "P2_1/m", "property": "band gap", "method": {"name": "HSE06, without phonons or spin–orbit coupling", "program": "dft", "known_error": "In our tests on 44 magnetic insulators of 3d metals, HSE06 missed the measured gap, mostly an edge of absorption, by 0.7 eV on average, and was usually too wide."}, "notes": ["Whether the gap is direct is judged in the zone of the magnetic cell, which is twice as large as the crystal's primitive cell and folds its bands.", "Excitations within a partly filled d shell can absorb light far below this gap.", "The remaining notes are on the crystal's structure and ground state.", "r²SCAN+U+rVV10 can choose the wrong magnetic order, or give one to a crystal that really has none."], "structure": {"cell": {"a": 7.106, "b": 7.361, "c": 9.428, "beta": 109.46}, "sites": [["Rb", "2e", 0.2154, 0.25, 0.4228], ["K", "2e", 0.288, 0.25, 0.9548], ["Co", "2e", 0.7078, 0.25, 0.797], ["Br", "2e", 0.891, 0.25, 0.0634], ["Br", "2e", 0.9127, 0.25, 0.6387], ["Br", "4f", 0.5161, 0.4943, 0.2601]], "relaxed_in": "r²SCAN+U+rVV10 (U = 2.3 eV on Co)", "starting_structure": "a calculated one from the Alexandria database"}, "values": {"band_gap_eV": 4.24, "gap_type": "indirect", "least_direct_gap_eV": 4.3, "sizes_of_the_largest_moments_within_atomic_spheres_μB": {"Co": 2.6}}, "ground_state": {"method": "r²SCAN+U+rVV10", "program": "dft", "energy_above_hull_meV_per_atom": 0, "band_gap_eV": 3.28, "magnetic_order": "antiferromagnetic"}, "run_times": {"this_property": ["HSE06 single point with band energies (28 atoms, 9 k-points, bands at 8 k-points, spin-polarised): 54 s on 32 vCPUs (Intel Xeon)."]}}